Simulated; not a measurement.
{"formula": "SrIr2P2", "space_group": "P3_221", "property": "band gap", "method": {"name": "HSE06, without phonons or spin–orbit coupling, but for the values that name the coupling", "program": "dft", "known_error": "In our tests on nine compounds of Pd, Pt or Ir without moments, none an oxide, fluoride or chloride, HSE06 missed the measured gap by 0.3 eV on average, either way."}, "notes": ["In our tests on eight semiconductors of Ru or Ir, HSE06's gaps were 0.3 eV wider than measured on average, and r²SCAN's were the nearer in six.", "HSE06's band edges were sought on its k-mesh, at points where the ground state's bands lie at or near their edges, and where its own levels pointed to a narrower gap. So a place that symmetry doesn't fix is usually taken from those bands, and is only rough.", "The change that spin–orbit coupling makes to the gap is from HSE06 made self-consistent with it.", "Coordinates of k are in the reciprocal axes of the conventional cell.", "The remaining notes are on the crystal's structure and ground state.", "The ground state's two gaps alone don't show whether spin–orbit coupling has inverted the bands."], "values": {"band_gap_eV": 0.62, "gap_type": "direct", "valence_top_at": "near k = (0.25, 0, 0.1)", "conduction_bottom_at": "near k = (0.25, 0, 0.1)", "least_direct_gap_eV": 0.62, "band_gap_with_spin_orbit_eV": 0.51, "gap_type_with_spin_orbit": "indirect, but nearly direct", "least_direct_gap_with_spin_orbit_eV": 0.52}, "structure": {"cell": {"a": 6.729, "c": 7.11}, "sites": [["Sr", "3a", 0.3997, 0, "2/3"], ["Ir", "3a", 0.8707, 0, "2/3"], ["Ir", "3b", 0.4902, 0, "1/6"], ["P", "6c", 0.1232, 0.7839, 0.0422]], "relaxed_in": "r²SCAN", "starting_structure": "a calculated one from the Materials Project"}, "ground_state": {"method": "r²SCAN", "program": "dft", "energy_above_hull_meV_per_atom": 0, "band_gap_eV": 0.38, "band_gap_with_spin_orbit_eV": 0.28, "magnetic_order": "none"}, "run_times": {"this_property": ["HSE06 single point with band energies, 2 runs (15 atoms, bands at 4 k-points): 44 s (36 k-points) and 69 s (4×4×4 k-mesh) on 16 vCPUs (AMD EPYC).", "HSE06+SOC single point with band energies, 3 runs (15 atoms, 36 k-points): from 4.2 min (bands at 3 k-points) to 9.1 min (bands at 12 k-points) on 32 vCPUs (AMD EPYC), summing to 17 min.", "Together these used 9.8 vCPU-hours."]}}